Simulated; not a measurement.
{"material": "amorphous SiO₂/largely crystalline HfO₂ with an oxide layer of 75% Mg and 25% Ta", "family": "dipole layers between amorphous silica and largely crystalline hafnia", "design": {"dopant": "Mg", "codopant": "Ta", "share": 25}, "added_cations_1e14_per_cm2": {"Mg": 5.44, "Ta": 1.81}, "method": "Learned potentials made this structure. NEP89 quenched the two films, and PET-MAD relaxed them, and then, with every mass set to 25 u, melted the middle of the stack at 5000 K, held it at 3200 K for 4.5 ps, cooled it to 1400 K in 9 ps and then to 100 K, and relaxed it. r²SCAN at 500 eV (PAW, Γ point, dipole correction) then relaxed it for up to 12 steps, towards 0.12 eV/Å. Atoms tagged 0 stayed where the potentials put them, and those tagged 2 moved as one body. The undoped stacks' and crystalline oxides' values were calculated beforehand in the DFT code, with the same PAW files. A threshold shift is the vacuum step of a blank, which is the same stack with a layer of HfO₂, less this stack's.", "check_against_measurements": "This method missed its check: for six elements, differences between mean shifts were 0.32 V off, where 0.25 was allowed and predicting no change gives 0.44. That supports a large change's direction, and not its size. The other quantities are unchecked.", "limits": "There is no silicon channel, gate metal or fixed charge, and the layer was put at the interface by hand. The potentials have no explicit long-range electrostatics. PET-MAD's energies favour large dipoles more than r²SCAN's do, so it probably exaggerates differences between layers. The slab's free faces can set its gap. The melt's height is fixed by an assumed volume for each oxide, which the added thickness mostly repeats.", "note": "This is one small glass. Its step scatters from glass to glass by 0.6 to 1.2 V, depending on the layer, so only the mean of many is a prediction. A state's shares are as the DFT code divides it among the atoms, and another division would give other shares.", "zero_of_the_shifts": "The blank only adds HfO₂ to HfO₂, which should shift nothing, yet its vacuum step lies 0.26 ± 0.05 V from that of the stack with no layer, for an unknown cause. So the zero of these shifts is unsure by about that much, and those from the blank were mostly more negative than the measured ones.", "threshold_shift_of_all_cells_V": {"mean": -0.267, "standard_error": 0.081, "cells": 128, "mean_from_the_stack_with_no_layer": -0.003}, "r2SCAN": {"vacuum_step_hafnia_less_silica_eV": -0.607, "slab_gap_eV": 4.222, "highest_filled_state_shares": {"O": 0.95, "Si": 0.0, "Hf": 0.04, "Ta": 0.0, "Mg": 0.0}, "lowest_empty_state_shares": {"O": 0.45, "Si": 0.05, "Hf": 0.08, "Ta": 0.36, "Mg": 0.07}, "threshold_shift_V": -1.011, "largest_force_left_eV_per_angstrom": 1.048, "dopants": {"Mg": {"effective_coordination_number": 4.94, "oxygen_bond_angstrom": 2.085, "share_of_its_oxygens_on_Si": 0.37, "share_of_its_oxygens_on_Hf": 0.67}, "Ta": {"effective_coordination_number": 4.99, "oxygen_bond_angstrom": 1.945, "share_of_its_oxygens_on_Si": 0.27, "share_of_its_oxygens_on_Hf": 0.55}}, "Si_O_Si_bridges": 45, "oxygens_on_one_Si": 7, "O_O_bonds": 0}, "structure_from_the_learned_potentials": {"cell_angstrom": [10.5, 10.5, 29.0], "elements": "O O O O O O Si Si O Si Si O Si Si O O O Si O O O O O Si O Si O O O O O O Si O O Si Si Si O Si O O O O Si O O O Si O O Si Si Si O Si O O O Si O Si O O O Si O O O Si O O O Hf O Hf O O Hf O O O O O Hf Hf O O O O O O Hf O Hf O O O O Hf O O O O O O Hf Hf Hf Hf O O Hf O O O Hf Hf O O O Hf O O O Hf Hf Hf O Hf O O O Hf Hf O O Hf O O O O O Hf O O Ta O Mg Mg Mg O O O O Ta O Mg Mg Mg O O O", "tags": "0100101101011100000011111000011001011101100101010000111000100011111111112112211222121222121121121111222111121211222221222121222221211211121121111111111111111111111", "positions_angstrom": [[6.141, 8.973, 7.693], [10.369, 3.598, 12.48], [9.391, 1.949, 9.453], [10.166, 5.298, 6.647], [0.814, 7.848, 10.38], [6.963, 2.756, 8.805], [8.346, 3.19, 9.52], [0.508, 9.279, 14.21], [1.742, 6.793, 5.875], [4.58, 8.974, 10.917], [8.683, 5.002, 7.253], [8.914, 0.427, 11.47], [8.785, 3.54, 12.497], [3.568, 8.54, 14.797], [5.403, 3.307, 6.848], [3.148, 7.397, 8.052], [1.824, 9.548, 8.376], [3.17, 6.574, 6.647], [3.683, 3.306, 8.825], [4.172, 9.455, 9.442], [6.083, 9.099, 11.538], [7.461, 10.077, 13.481], [9.127, 6.774, 11.494], [3.546, 3.395, 10.454], [4.429, 7.308, 10.74], [0.199, 6.823, 6.397], [8.494, 9.266, 6.969], [4.538, 7.1, 5.919], [6.724, 8.22, 5.398], [4.123, 1.998, 11.006], [2.107, 4.262, 13.758], [7.877, 6.436, 7.032], [0.592, 8.653, 8.963], [2.05, 3.69, 11.034], [10.077, 9.801, 9.446], [9.043, 0.42, 9.875], [0.177, 7.211, 11.743], [6.41, 8.859, 13.124], [7.638, 0.006, 9.207], [7.732, 6.287, 12.16], [4.992, 8.754, 13.951], [3.407, 5.007, 6.899], [8.854, 4.558, 8.826], [1.052, 5.912, 12.085], [5.357, 8.448, 6.336], [8.049, 4.9, 13.05], [4.016, 9.436, 6.678], [5.062, 1.69, 13.502], [8.147, 7.855, 6.187], [7.968, 3.675, 6.568], [6.979, 1.038, 6.86], [7.304, 10.127, 7.681], [3.93, 1.165, 12.402], [5.197, 5.897, 10.319], [6.816, 9.846, 16.019], [4.506, 4.257, 7.814], [0.11, 7.644, 7.799], [5.345, 5.358, 8.728], [7.183, 7.415, 13.194], [3.329, 9.028, 8.126], [9.567, 7.525, 5.419], [6.842, 2.643, 7.196], [8.062, 3.384, 11.079], [8.317, 2.17, 13.381], [3.808, 10.077, 11.9], [8.691, 0.527, 13.034], [4.41, 4.667, 11.018], [2.189, 9.353, 14.16], [6.689, 6.002, 10.961], [1.328, 4.337, 12.34], [0.139, 8.193, 13.061], [2.644, 1.79, 13.176], [10.423, 3.326, 23.6], [3.485, 8.905, 18.29], [10.374, 7.512, 19.56], [10.421, 10.016, 22.075], [5.172, 8.898, 21.788], [6.934, 5.085, 19.965], [5.244, 6.261, 19.373], [5.171, 6.176, 21.589], [5.172, 3.646, 21.779], [6.92, 3.327, 23.598], [3.398, 2.208, 19.688], [8.671, 8.901, 21.782], [5.242, 1.087, 19.494], [6.921, 4.765, 22.069], [10.424, 6.132, 23.54], [10.419, 0.883, 23.552], [7.006, 2.272, 19.316], [1.671, 8.896, 21.783], [10.383, 4.975, 19.953], [3.424, 4.945, 19.732], [1.671, 7.424, 23.172], [3.379, 10.196, 19.93], [3.372, 3.632, 18.124], [8.672, 3.651, 21.786], [8.834, 7.506, 17.511], [1.743, 7.751, 17.825], [8.702, 4.964, 17.937], [6.835, 8.492, 17.388], [5.179, 0.925, 21.591], [8.672, 6.178, 21.586], [3.418, 8.572, 23.602], [6.961, 10.38, 20.035], [3.405, 1.636, 15.778], [1.714, 10.297, 17.908], [6.85, 3.329, 17.561], [1.672, 2.177, 23.177], [8.587, 6.376, 19.512], [5.171, 7.425, 23.175], [3.118, 4.266, 16.128], [10.376, 2.226, 19.819], [10.424, 4.763, 22.069], [3.422, 6.129, 23.544], [1.676, 6.173, 21.586], [10.42, 8.573, 23.599], [3.421, 10.01, 22.074], [10.493, 8.943, 18.081], [6.921, 6.133, 23.543], [6.922, 8.574, 23.601], [8.673, 0.931, 21.591], [1.685, 1.118, 19.497], [1.673, 3.644, 21.782], [8.922, 2.305, 17.623], [3.423, 3.324, 23.599], [3.422, 4.762, 22.069], [8.671, 7.428, 23.171], [5.173, 2.179, 23.173], [3.424, 0.882, 23.544], [8.639, 0.978, 19.467], [1.668, 0.924, 21.594], [4.976, 7.539, 17.667], [3.469, 7.446, 19.705], [6.922, 10.016, 22.076], [10.405, 3.612, 18.399], [10.463, 10.179, 19.838], [5.342, 4.901, 17.74], [8.672, 2.178, 23.178], [3.332, 6.981, 15.136], [1.577, 2.535, 17.928], [6.926, 0.884, 23.551], [6.935, 7.54, 19.338], [5.209, 10.144, 18.088], [1.655, 6.395, 19.418], [3.701, 9.459, 16.137], [10.221, 5.927, 15.468], [3.501, 3.066, 14.546], [6.709, 1.963, 16.067], [1.743, 5.756, 15.87], [2.111, 0.178, 16.021], [4.954, 5.804, 15.889], [8.721, 10.089, 17.918], [5.062, 4.151, 14.513], [0.281, 9.298, 15.816], [7.62, 4.328, 15.751], [8.537, 5.913, 16.211], [4.994, 2.392, 17.834], [8.173, 0.714, 16.407], [5.193, 0.595, 16.249], [6.578, 2.939, 14.39], [10.072, 0.13, 13.807], [1.409, 5.084, 17.88], [6.881, 6.923, 15.978]]}, "structure_after_r2SCAN": {"cell_angstrom": [10.5, 10.5, 29.0], "elements": "O O O O O O Si Si O Si Si O Si Si O O O Si O O O O O Si O Si O O O O O O Si O O Si Si Si O Si O O O O Si O O O Si O O Si Si Si O Si O O O Si O Si O O O Si O O O Si O O O Hf O Hf O O Hf O O O O O Hf Hf O O O O O O Hf O Hf O O O O Hf O O O O O O Hf Hf Hf Hf O O Hf O O O Hf Hf O O O Hf O O O Hf Hf Hf O Hf O O O Hf Hf O O Hf O O O O O Hf O O Ta O Mg Mg Mg O O O O Ta O Mg Mg Mg O O O", "tags": "0100101101011100000011111000011001011101100101010000111000100011111111112112211222121222121121121111222111121211222221222121222221211211121121111111111111111111111", "positions_angstrom": [[6.141, 8.973, 7.693], [10.28, 3.455, 12.414], [9.391, 1.949, 9.453], [10.166, 5.298, 6.647], [0.775, 7.758, 10.31], [6.963, 2.756, 8.805], [8.34, 3.192, 9.523], [0.141, 8.976, 14.156], [1.742, 6.793, 5.875], [4.526, 8.855, 10.936], [8.683, 5.002, 7.253], [8.99, 0.329, 11.463], [8.696, 3.474, 12.486], [3.215, 8.239, 14.614], [5.403, 3.307, 6.848], [3.148, 7.397, 8.052], [1.824, 9.548, 8.376], [3.17, 6.574, 6.647], [3.683, 3.306, 8.825], [4.172, 9.455, 9.442], [5.905, 9.007, 11.789], [7.341, 10.085, 13.436], [9.013, 6.615, 11.332], [3.464, 3.295, 10.428], [4.354, 7.218, 10.666], [0.199, 6.823, 6.397], [8.494, 9.266, 6.969], [4.538, 7.1, 5.919], [6.724, 8.22, 5.398], [3.983, 1.859, 10.948], [2.063, 4.107, 13.578], [7.877, 6.436, 7.032], [0.592, 8.653, 8.963], [1.932, 3.568, 10.911], [10.077, 9.801, 9.446], [9.049, 0.414, 9.871], [0.051, 7.068, 11.588], [6.281, 8.712, 13.472], [7.638, 0.006, 9.207], [7.671, 6.22, 12.166], [4.594, 8.469, 13.782], [3.407, 5.007, 6.899], [8.854, 4.558, 8.826], [0.938, 5.789, 11.965], [5.357, 8.448, 6.336], [8.058, 4.861, 13.107], [4.016, 9.436, 6.678], [4.79, 1.22, 13.394], [8.147, 7.855, 6.187], [7.968, 3.675, 6.568], [6.979, 1.038, 6.86], [7.304, 10.127, 7.681], [3.666, 0.893, 12.247], [5.124, 5.807, 10.337], [6.547, 8.728, 15.211], [4.506, 4.257, 7.814], [0.11, 7.644, 7.799], [5.345, 5.358, 8.728], [7.187, 7.336, 13.212], [3.329, 9.028, 8.126], [9.567, 7.525, 5.419], [6.842, 2.643, 7.196], [7.979, 3.41, 11.059], [8.219, 2.061, 13.241], [3.469, 9.842, 11.778], [8.601, 0.447, 12.983], [4.304, 4.573, 11.003], [1.774, 9.214, 14.315], [6.572, 5.874, 11.046], [1.209, 4.216, 12.213], [-0.062, 8.094, 12.841], [2.394, 1.566, 13.009], [10.248, 2.285, 23.21], [3.282, 7.915, 17.862], [10.2, 6.497, 19.171], [10.247, 8.976, 21.685], [4.997, 7.857, 21.398], [6.767, 4.089, 19.588], [5.05, 5.228, 18.993], [4.996, 5.135, 21.198], [4.998, 2.606, 21.388], [6.745, 2.286, 23.208], [3.186, 1.216, 19.187], [8.497, 7.861, 21.392], [5.116, 0.023, 19.125], [6.747, 3.724, 21.678], [10.249, 5.092, 23.15], [10.245, -0.158, 23.162], [6.863, 1.27, 19.026], [1.496, 7.856, 21.393], [10.182, 3.965, 19.584], [3.296, 3.935, 19.336], [1.496, 6.383, 22.782], [3.239, 9.195, 19.482], [3.292, 2.64, 17.632], [8.498, 2.61, 21.396], [8.649, 6.501, 17.161], [1.498, 6.725, 17.367], [8.555, 3.968, 17.565], [6.659, 7.565, 16.977], [5.005, -0.116, 21.201], [8.497, 5.138, 21.196], [3.244, 7.532, 23.212], [6.792, 9.364, 19.679], [3.247, 1.484, 15.686], [1.453, 9.276, 17.51], [6.791, 2.281, 17.245], [1.497, 1.136, 22.787], [8.4, 5.367, 19.129], [4.996, 6.385, 22.785], [3.088, 3.996, 15.893], [10.238, 1.224, 19.469], [10.249, 3.722, 21.679], [3.248, 5.089, 23.154], [1.501, 5.133, 21.196], [10.245, 7.533, 23.209], [3.247, 8.97, 21.684], [10.234, 7.94, 17.693], [6.746, 5.092, 23.153], [6.747, 7.534, 23.211], [8.498, -0.11, 21.201], [1.483, 0.109, 19.115], [1.499, 2.603, 21.392], [8.781, 1.249, 17.299], [3.248, 2.283, 23.209], [3.248, 3.722, 21.679], [8.496, 6.388, 22.78], [4.998, 1.138, 22.783], [3.25, -0.159, 23.153], [8.45, -0.044, 19.072], [1.493, -0.117, 21.204], [4.728, 6.538, 17.19], [3.253, 6.456, 19.266], [6.747, 8.976, 21.686], [10.239, 2.599, 18.037], [10.213, 9.166, 19.412], [5.222, 3.813, 17.434], [8.497, 1.138, 22.787], [2.857, 6.709, 14.832], [1.333, 1.442, 17.439], [6.751, -0.157, 23.161], [6.717, 6.512, 18.839], [5.238, 9.042, 17.716], [1.465, 5.358, 19.039], [3.523, 9.096, 15.973], [10.08, 5.064, 15.176], [3.365, 2.772, 14.294], [6.687, 0.957, 15.731], [1.582, 5.307, 15.568], [2.05, -0.035, 16.021], [4.799, 5.117, 15.7], [8.292, 9.028, 17.526], [5.014, 3.652, 14.225], [-0.528, 8.501, 15.539], [7.471, 3.366, 15.463], [8.368, 4.983, 15.825], [4.931, 1.28, 17.48], [8.171, -0.465, 15.768], [5.168, -0.26, 15.997], [6.369, 2.183, 14.198], [9.84, -0.041, 13.946], [1.253, 3.982, 17.586], [6.707, 5.975, 15.637]]}, "run_times": ["melt and quench of 2 cells with the learned potential PET-MAD, 64 runs (163 atoms): 2,509 to 5,820 s each on 4 vCPUs (AMD EPYC, Intel Xeon).", "r²SCAN relaxation, 128 runs (163 atoms): 96 to 949 s each on 16 vCPUs (AMD EPYC, Intel Xeon).", "HSE06 single point, 4 runs (163 atoms): 372 to 1,101 s each on 16 vCPUs (AMD EPYC, Intel Xeon)."]}